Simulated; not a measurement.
{"formula": "RbAgAuCl6", "space_group": "P1", "property": "band gap", "method": {"name": "HSE06, without phonons or spin–orbit coupling, but for the values that name the coupling", "program": "dft", "known_error": "We have no test on such magnets, and in our tests on 44 magnetic insulators of 3d metals HSE06 missed the measured gap by 0.7 eV on average."}, "notes": ["Whether the gap is direct is judged in the zone of the magnetic cell, which is twice as large as the crystal's primitive cell and folds its bands.", "That is with the moments along c, and is only an estimate, since a magnet's band edges may be other states in the two methods.", "The remaining notes are on the crystal's structure and ground state.", "r²SCAN+rVV10 can choose the wrong magnetic order, or give one to a crystal that really has none."], "caution": "The crystal's structure or ground state is in some doubt; see the notes after the results.", "values": {"band_gap_eV": 1.55, "gap_type": "indirect", "least_direct_gap_eV": 1.66, "band_gap_with_spin_orbit_eV": 1.54, "sizes_of_the_largest_moments_within_atomic_spheres_μB": {"Ag": 0.38, "Cl": 0.21}}, "structure": {"cell": {"a": 6.629, "b": 5.717, "c": 7.536, "alpha": 79.25, "beta": 113.58, "gamma": 105.07}, "sites": [["Rb", "1a", 0, 0, 0], ["Ag", "1a", 0.6852, 0.1903, 0.3149], ["Au", "1a", 0.366, 0.1886, 0.6144], ["Cl", "1a", 0.0265, -0.0582, 0.5983], ["Cl", "1a", -0.0291, 0.4389, 0.2075], ["Cl", "1a", 0.3994, -0.0775, 0.4352], ["Cl", "1a", 0.3394, 0.4487, 0.7969], ["Cl", "1a", 0.5361, -0.0945, 0.0692], ["Cl", "1a", 0.7066, 0.4191, 0.6047]], "relaxed_in": "r²SCAN+rVV10", "starting_structure": "a calculated one from the Alexandria database"}, "ground_state": {"method": "r²SCAN+rVV10", "program": "dft", "energy_above_hull_meV_per_atom": 80, "band_gap_eV": 0.59, "band_gap_with_spin_orbit_eV": 0.58, "magnetic_order": "antiferromagnetic"}, "notes_on_the_results": {"notes": ["The gap with spin–orbit coupling is HSE06's, less the 0.01 eV that the coupling takes from the gap in r²SCAN+rVV10 on this structure.", "The remaining notes are on the crystal's structure and ground state.", "The crystal's relaxation moved far from the starting structure."]}, "run_times": {"this_property": ["HSE06 single point with band energies (18 atoms, 18 k-points, bands at 9 k-points, spin-polarised): 1.9 min on 32 vCPUs (Intel Xeon)."]}}